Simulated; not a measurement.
{"formula": "Y2Ir2Al", "space_group": "Immm", "property": "electric field gradients and quadrupole couplings", "method": {"name": "r²SCAN", "program": "dft", "known_error": "These runs use's own PAW data, which differ from the ground state's."}, "notes": ["The gradients are for atoms at rest. Vzz is the tensor's principal value of largest size. A coupling is the size of eQVzz/h, for the isotope's tabulated quadrupole moment Q (Stone, IAEA, INDC(NDS)-0833, 2021).", "Spin–orbit coupling is left out, which can move the gradients at and beside Ir. In our tests it moved some heavy elements' by next to nothing, and Bi's in Bi₂Se₃ by over half."], "caution": "Some of these results are doubtful; see the notes after them.", "structure": {"cell": {"a": 4.08, "b": 5.816, "c": 8.497}, "sites": [["Y", "4i", 0, 0, 0.3021], ["Ir", "4g", 0, 0.2582, 0], ["Al", "2b", 0, 0.5, 0.5]], "relaxed_in": "r²SCAN", "starting_structure": "a calculated one, made by putting other elements into a structure from the Materials Project or the Crystallography Open Database and relaxing it with the learned potential PET-OMat"}, "values": {"sites": {"Y": {"Vzz_1e21_V_per_m2": -6.74, "asymmetry": 0.24}, "Ir": {"Vzz_1e21_V_per_m2": -39.0, "asymmetry": 0.65, "Vzz_axis": "along b (towards a neighbouring Ir)", "isotope": "191Ir", "quadrupole_coupling_size_MHz": 770, "highest_NQR_line_MHz": 412}, "Al": {"Vzz_1e21_V_per_m2": 5.0, "asymmetry": 0.52, "isotope": "27Al", "quadrupole_coupling_size_MHz": 17.7, "highest_NQR_line_MHz": 5.07}}}, "ground_state": {"method": "r²SCAN", "program": "dft", "energy_above_hull_meV_per_atom": 0, "magnetic_order": "none"}, "notes_on_the_results": {"notes": ["By Löwdin's projections in the DFT code, Ir's d orbitals hold 8.18 electrons, and dxy + dx²−y² − (dxz + dyz)/2 − dz² is +0.11, with z along the axis of Vzz. These counts move charge from anions to cations, so they compare only between sites with like neighbours, and to about 0.03 electron. A positive imbalance makes Vzz more positive, but uneven p orbitals, which aren't counted, often outweigh it.", "The gradient at Ir is less sure than the known error says.", "At Y and Al, a coarser mesh of k-points may change the gradient by up to a quarter, or by 0.04 × 10²¹ V/m² where it is small."]}, "run_times": {"this_property": ["r²SCAN single point with electric field gradients (5 atoms, 4,000 k-points): 53 s on 4 vCPUs (Intel Xeon).", "r²SCAN single point with electric field gradients on a coarser k-mesh as a check (5 atoms, 1,944 k-points): 43 s on 4 vCPUs (Intel Xeon).", "r²SCAN single point (5 atoms, 864 k-points): 16 s on 4 vCPUs (AMD EPYC).", "Together these used 7.5 vCPU-minutes."]}}